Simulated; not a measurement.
{"formula": "La6MgGa2", "space_group": "Immm", "property": "magnetic ground state among collinear orders", "method": {"name": "r²SCAN", "program": "dft", "known_error": "On metals with no moment on V to Ni or in an f shell in our tests, it told rightly whether a magnet has a net moment or is an antiferromagnet in 4 of 7, gave moments to 7 of 18 that have no magnetic order, and made weak magnets' moments several times too large. Its competing phases and elements may have used any of our builds. Put on one zero, their energies agreed within 0.13 meV per atom in nine of ten, but about one magnetic run in fifty ended in another state."}, "notes": ["The moments are spins alone, and a site's is that within a sphere whose radius is about 0.4 of its atom's shortest bond.", "A label such as La1 counts that element's sites, in the structure's order.", "The polarisation is averaged over about 0.1 eV."], "caution": "Some of these results are doubtful; see the notes after them.", "values": {"magnetic_order": "ferromagnetic", "kind_of_order_is_decided_in_this_method": false, "net_moment_μB_per_formula_unit": 0.61, "magnetisation_T": 0.024, "site_moments_μB": {"La1": 0.06, "La3": 0.04}, "spin_polarisation_at_fermi_level_percent": 5, "list_of_orders": [{"order": "parallel spins", "energy_meV_per_magnetic_atom": -1.3}, {"order": "no moments", "energy_meV_per_magnetic_atom": 0}]}, "structure": {"cell": {"a": 10.436, "b": 10.347, "c": 11.035}, "sites": [["La", "8l", 0, 0.3005, 0.3258], ["La", "8m", 0.2011, 0, 0.2449], ["La", "8n", 0.1728, 0.2762, 0], ["Mg", "2a", 0, 0, 0], ["Mg", "2c", 0.5, 0.5, 0], ["Ga", "4e", 0.3438, 0, 0], ["Ga", "4j", 0.5, 0, 0.3821]], "relaxed_in": "r²SCAN", "starting_structure": "a calculated one from the Alexandria database"}, "ground_state": {"method": "r²SCAN", "program": "dft", "energy_above_hull_meV_per_atom": 47}, "notes_on_the_results": {"notes": ["By their coarse meshes of k-points, the list's energies can be several meV off.", "The magnetic order is undecided, since the lowest states are too close to rank with confidence. One of them has no moments, and the values are for another. DFT often gives a metal weak moments that the real one lacks, so this one's may not be real.", "No state is clearly lower than this one, of those found from seven collinear starts. The list's distances and energies, per magnetic atom, are from rougher runs with fewer k-points, on the structure relaxed from parallel spins. With the full k-points, and relaxed only where that promised a gain, the best other state lies 0.9 meV per magnetic atom higher. One rougher run, whose opposed spins are slight within the atomic spheres, ended 0.9 meV per magnetic atom below parallel spins, and isn't counted among the other states. The atoms that count as magnetic here are 2/3 of the La."]}}